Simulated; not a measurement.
{"formula": "BaIn2CrF8", "space_group": "P-1", "property": "vacancy", "of": {"defect": "In vacancy", "charge": 0}, "method": {"name": "r²SCAN+U (U = 1 eV on Cr) supercell, relaxed in a fixed cell", "program": "dft", "known_error": ""}, "notes": ["Only the neutral defect was calculated, though in a crystal with a gap a charged one may cost less.", "The remaining notes are on the crystal's structure and ground state.", "In our tests on five chlorides and bromides, the gap in r²SCAN with a U was up to 1.5 eV too narrow. We have tested no fluoride, whose gap may be several eV too narrow.", "r²SCAN+U can choose the wrong magnetic order, or give one to a crystal that really has none."], "caution": "The crystal's structure or ground state is in some doubt; see the notes after the results.", "structure": {"cell": {"a": 6.334, "b": 4.317, "c": 7.589, "alpha": 80.39, "beta": 77.21, "gamma": 74.98}, "sites": [["Ba", "1a", 0, 0, 0], ["In", "2i", 0.4315, 0.4305, 0.6804], ["Cr", "1b", 0, 0, 0.5], ["F", "2i", 0.0678, 0.6041, 0.6665], ["F", "2i", 0.2221, 0.836, 0.2864], ["F", "2i", 0.3468, -0.0366, 0.7217], ["F", "2i", 0.2861, 0.4117, 0.9516]], "relaxed_in": "r²SCAN+U (U = 1 eV on Cr)", "starting_structure": "a calculated one from the Alexandria database"}, "values": {"formation_energy_with_its_atom_put_in_its_element_eV": null, "element_as": null, "change_of_net_moment_muB": null}, "ground_state": {"method": "r²SCAN+U", "program": "dft", "energy_above_hull_meV_per_atom": 82, "magnetic_order": "ferromagnetic", "kind_of_order_is_decided_in_this_method": false}, "notes_on_the_results": {"notes": ["Its energy isn't settled. Of the 33 atoms over 5.2 Å away, it moves 16 by more than the 0.5 Å that is allowed. The largest such move is F's 1.26 Å, so the supercell may be too small for it, or the crystal unstable. In a supercell of 72 atoms that repeats every 10.5 Å, the calculation gave 1.08 eV for the vacancy, against tetragonal In (space group I4/mmm). The vacancy is set against the supercell relaxed without it, which lies 0.07 eV under the undistorted crystal. The cell's net moment changed by −1.00 μB. A lone vacancy's energy in this crystal may be very different, so nothing here counts as a value. A learned potential (PET-OMat) gave DFT its first guess.", "The remaining notes are on the crystal's structure and ground state.", "The crystal's relaxation moved far from the starting structure.", "The magnetic order is undecided, since the lowest states are too close to rank with confidence.", "The gap depends on the order: in r²SCAN+U and on the same k-points, another state, with opposed spins and no net moment, has a gap that is 0.05 eV wider."]}, "run_times": {"this_property": ["The learned potential PET-OMat, relaxations of a supercell with a vacancy (71 atoms, 1 defect position): 90 s on 16 vCPUs (Intel Xeon).", "r²SCAN+U relaxation in a fixed cell, 7 runs (8 k-points, spin-polarised): from 2.8 min (71 atoms, 14 steps) to 5.8 min (71 atoms, 17 steps) on 16 vCPUs, summing to 29 min.", "r²SCAN+U single point (12 atoms, 48 k-points, spin-polarised): 11 s on 4 vCPUs (Intel Xeon).", "r²SCAN+U single point, 4 runs (spin-polarised): from 13 s (12 atoms, 108 k-points) to 1.7 min (71 atoms, 18 k-points) on 16 vCPUs (AMD EPYC), summing to 5.1 min.", "Together these used 9.5 vCPU-hours.", "Its runs, timed or not, include those on the perfect crystal, but not any shared ones behind its element's energy."]}}